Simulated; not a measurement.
{"fragment": "O3", "formula": "O3", "covered_by": "(Cp)*, 2 in the cell, or 1.3 a nm²", "abbreviations": {"Cp": "cyclopentadienyl, C5H5"}, "face": "Ru(0001)", "about": "Part of a network of reactions for the thermal atomic layer deposition of Ru on itself. The slab was cut from the crystal at rev-vdW-DF2's lattice (a = 2.711, c = 4.276 Å), and is 6.4 Å thick, with its lowest 50% of atoms held. In rev-vdW-DF2's tests of this slab with Cl, CO and an adatom, a finer k-mesh than the energies' moved an energy of adsorption by up to 0.01 eV (0.5%), a wider cell (where the site was the same) by 0.01 eV (0.6%), and more held layers by 0.07 eV (3.3%), where the percentages are of those energies' mean size.", "method": "Plane-wave PAW DFT in our DFT code. rev-vdW-DF2 made the structures and vibrations, from starts that learned potentials proposed, and r²SCAN+rVV10, optB88-vdW and RPBE are single points on those structures. optB88-vdW is close kin to rev-vdW-DF2, so their agreement shows little. RPBE has no dispersion, so it binds large fragments too weakly, to the slab and to each other. A star marks what is adsorbed. Energies are electronic, with no zero-point energy unless they say so. PET-MAD ran with D3 dispersion. The slab is Ru100, with its lowest 50 atoms held, in a cell of 1.59 nm² by 25 Å, with a dipole correction. Its k-mesh is 2×2 shifted for structures and 3×3 shifted for energies, which are extrapolated from a Gaussian smearing of 0.2 eV. Each energy had a search for lower electronic states. rev-vdW-DF2's also tested for a magnet, and the other methods have spin only where it found one. In a bond or a structure the slab's atoms are marked (s) and the layer's (l), and z is from the slab's highest atom under the layer alone. Atoms count as bonded within 1.22 times the sum of their covalent radii plus 0.1 Å, and hollows of different stacking aren't told apart. The layer's copies are spectators, and whatever the equation names is added to them. Every structure has that same count, which stay whole on the slab but are arranged anew, and its energy is taken against the layer alone, as its own search arranged it, which needn't be the lowest way. What is added can squeeze the spectators into the rest of a small cell, which can cost more than on a wide face at this coverage. Only a metal atom that is added, bare or in a complex, may bond to spectators, and not if one of its ligands is their like. Any other bond to one counts as another species, and so as another step. Whether such a layer would form, or last at a process's temperature, isn't tested here.", "the_layer_alone_in_rev-vdW-DF2": {"copies_by_their_bonds": {"C to 1 Ru (×5)": 2}}, "known_errors": ["Against 9 binding energies of H, O and small molecules on Ru, Rh and Ir, derived from measurements, the mean absolute error was 0.33 eV (29% of the mean size) in rev-vdW-DF2, 0.49 (43%) in r²SCAN+rVV10, 0.33 (29%) in optB88-vdW and 0.29 (25%) in RPBE. In rev-vdW-DF2, all of them were too strong. RPBE's error is mostly that of NH₃ and two alkanes, which it binds too weakly or not at all. In rev-vdW-DF2, 7 differences between them of over 0.2 eV (0.61 on average) were 25% off, and 100% had the right sign. So rev-vdW-DF2 missed our pass mark (0.2 eV and 25%, with differences under 50% off and 85% right in sign). Trends between faces are barely tested. No measured case had a halogen, a precursor or a large ligand, or was on Mo or a compound.", "That check is of clean faces. Among spectators only two values were checked, water's binding among O on Ru and CO's barrier to burning among O on Rh (with 0.44 of a layer, against the measured 0.5), and the mean absolute error was 0.18 eV (20% of the mean size) in rev-vdW-DF2, 0.33 (37%) in r²SCAN+rVV10, 0.18 (21%) in optB88-vdW and 0.27 (30%) in RPBE. These are too few for a pass.", "A lower arrangement may exist. A fragment that is no step's reactant has seldom had such a start.", "Of 161 random states and tops on covered faces, a search twice as long from another seed found one lower by over 0.1 eV for 29 (18%), by 1.12 eV at most, and only a higher one for 25. It found one for 1 of the 2 that had none.", "In 14 random cases with no spin in the narrower cells, VASP's r²SCAN+rVV10 gave the saddles' heights over their two ends within 0.008 eV of this program's on average (1.0% of their mean size), and 0.04 eV at worst."], "search": "The learned potential PET-MAD relaxed 56 starts, and then 48 changes to the lowest. The starts brought the free molecule down onto the layer or into a hole in it, or took its poses from the clean face, so a lower form may lie behind a barrier. Some were set aside, as it broke up (42 starts). Another learned potential relaxed the lowest again. DFT relaxed 5 of the proposed structures.", "outcome": "No minimum was found in which it and the layer both stay whole, with no bond between them that would count as another species. In rev-vdW-DF2 the lowest of the starts that broke gave 3 O*.", "run_times": ["a search for a fragment's layers with the learned potential PET-MAD (180 atoms): 3,117 s on 16 vCPUs (AMD EPYC).", "anneals by molecular dynamics, and relaxations with a learned potential, and not DFT (120 atoms): 111 s on one shared H100.", "relaxations with a learned potential, and not DFT, 2 runs (120 to 123 atoms): 2 to 3 s each on one shared H100.", "rev-vdW-DF2 relaxation of a slab in our DFT code, 13 runs (120 to 123 atoms): 376 to 2,768 s each on 16 vCPUs (AMD EPYC, Intel Xeon).", "rev-vdW-DF2 single point on a slab in our DFT code, with a search for lower electronic states, 5 runs (120 to 123 atoms): 58 to 4,031 s each on 16 vCPUs (AMD EPYC, Intel Xeon).", "a search for a fragment's poses with the learned potential PET-MAD (103 atoms): 929 s on 16 vCPUs (AMD EPYC).", "a search for a fragment's poses among spectators with the learned potential PET-MAD (123 atoms): 901 s on 16 vCPUs (AMD EPYC).", "r²SCAN+rVV10 single point on a slab in our DFT code, with a search for lower electronic states, 2 runs (120 atoms): 296 to 756 s each on 16 vCPUs (AMD EPYC, Intel Xeon).", "optB88-vdW single point on a slab in our DFT code, with a search for lower electronic states, 2 runs (120 atoms): 95 to 198 s each on 16 vCPUs (AMD EPYC, Intel Xeon).", "RPBE single point on a slab in our DFT code, with a search for lower electronic states, 2 runs (120 atoms): 87 to 100 s each on 16 vCPUs (AMD EPYC).", "rev-vdW-DF2 relaxation with a molecule's height held in our DFT code, with the learned potential PET-MAD choosing the steps, 2 runs (123 atoms): 187 to 272 s each on 16 vCPUs (AMD EPYC).", "r²SCAN+rVV10 single point on a slab in our DFT code, with a search for lower electronic states (123 atoms): 572 s on 32 vCPUs (AMD EPYC).", "optB88-vdW single point on a slab in our DFT code, with a search for lower electronic states (123 atoms): 292 s on 32 vCPUs (AMD EPYC).", "RPBE single point on a slab in our DFT code, with a search for lower electronic states (123 atoms): 321 s on 32 vCPUs (AMD EPYC)."]}